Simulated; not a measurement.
{"formula": "Fe3NiP4", "space_group": "Pm", "property": "Bader charges", "method": {"name": "r²SCAN, with Bader's analysis of the density", "program": "our DFT code", "known_error": "In our tests on over 100 crystals, our DFT code's and VASP's mean charges of an element differed by 0.01 e in the median, and by about 0.3 e at most, in perchlorates, where our DFT code's match a calculation with all the electrons."}, "notes": ["Sites are numbered by element in the order of the structure's list, and are given only where an element's atoms differ by 0.05 e or more.", "A Bader charge is not an oxidation state: in a salt it's usually smaller, and in an alloy it also counts how the atoms share the space.", "Our own script averages the atoms' charges, and gives any maximum of the density on a bond between two like atoms of a non-metal or metalloid to those atoms.", "Electrons between the atoms, as in an electride, count as an atom's unless the density has a maximum there.", "The remaining notes are on the crystal's structure and ground state.", "r²SCAN puts the magnetic metals Cr, Fe and Co too low in energy beside many of their compounds, so one that has been made can seem unstable, most of all where that element is among its competing phases.", "r²SCAN can give a metal moments that are too large, or that the real one lacks, and can choose the wrong order."], "structure": {"cell": {"a": 5.147, "b": 3.134, "c": 5.726, "beta": 89.98}, "sites": [["Fe", "1a", 0, 0, 0], ["Fe", "1a", 0.5012, 0, 0.8984], ["Fe", "1b", -0.0032, 0.5, 0.4015], ["Ni", "1b", 0.4972, 0.5, 0.4962], ["P", "1a", 0.1873, 0, 0.6309], ["P", "1a", 0.6941, 0, 0.2674], ["P", "1b", 0.2996, 0.5, 0.1232], ["P", "1b", 0.8082, 0.5, 0.7707]], "relaxed_in": "r²SCAN", "starting_structure": "a calculated one from the Materials Project"}, "values": {"mean_charges_e": {"Fe": 0.45, "Ni": 0.22, "P": -0.39}, "charges_of_unlike_sites_e": {"P1": -0.37, "P2": -0.38, "P3": -0.42, "P4": -0.4}, "mean_basin_volumes_Å3": {"Fe": 9.3, "Ni": 9.7, "P": 13.7}}, "ground_state": {"method": "r²SCAN", "program": "our DFT code", "energy_above_hull_meV_per_atom": 32, "magnetic_order": "ferrimagnetic"}, "run_times": {"this_property": ["Our DFT code, r²SCAN single point with Bader charges (8 atoms, 924 k-points, spin-polarised): 87 s on 16 vCPUs (AMD EPYC)."]}}